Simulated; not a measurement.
{"formula": "CeMnInCl6", "space_group": "P-31c", "property": "band gap", "method": {"name": "HSE06, without phonons or spin–orbit coupling", "program": "dft", "known_error": "In our tests on 44 magnetic insulators of 3d metals, HSE06 missed the measured gap, mostly an edge of absorption, by 0.7 eV on average, and was usually too wide."}, "notes": ["Excitations within a partly filled d shell can absorb light far below this gap.", "HSE06 with spin–orbit coupling isn't set up here for magnets.", "Spin–orbit coupling, which is left out, splits a partly filled f shell, and may change this gap markedly.", "The remaining notes are on the crystal's structure and ground state.", "r²SCAN leaves the 4f electron of trivalent Ce at the Fermi level, which can make an insulator a metal. A partly filled 4f shell has several states in r²SCAN, and a calculation can end in one that is up to 0.1 eV per atom above the lowest.", "r²SCAN+U+rVV10 can choose the wrong magnetic order, or give one to a crystal that really has none."], "caution": "The crystal's structure or ground state is in some doubt; see the notes after the results.", "values": {"band_gap_eV": 4.0, "gap_type": "direct", "valence_top_at": "H", "conduction_bottom_at": "H", "least_direct_gap_eV": 4.0, "band_gap_with_spin_orbit_eV": null, "sizes_of_the_largest_moments_within_atomic_spheres_μB": {"Mn": 4.51, "Ce": 0.98}}, "structure": {"cell": {"a": 6.938, "c": 13.064}, "sites": [["Ce", "2c", "1/3", "2/3", 0.25], ["Mn", "2d", "2/3", "1/3", 0.25], ["In", "2b", 0, 0, 0], ["Cl", "12i", 0.0237, 0.383, 0.6354]], "relaxed_in": "r²SCAN+U+rVV10 (U = 1.7 eV on Mn)", "starting_structure": "a calculated one from the Alexandria database"}, "ground_state": {"method": "r²SCAN+U+rVV10", "program": "dft", "energy_above_hull_meV_per_atom": 77, "band_gap_eV": 1.2, "magnetic_order": "ferromagnetic", "kind_of_order_is_decided_in_this_method": false}, "notes_on_the_results": {"notes": ["Both edges belong to the majority spin.", "The conduction bands are as low at M, to within 0.01 eV.", "HSE06 was started in more than one way, since it can stay in whichever state of an open shell it begins with.", "The run that is given began from a filling of the orbitals that a search in PBEsol+U had found, with a U on the d or f orbitals in its semilocal first stage alone.", "It ends 26 meV per atom below the state that HSE06 reaches from r²SCAN+U+rVV10's moments alone, on the same structure.", "The remaining notes are on the crystal's structure and ground state.", "The magnetic order is undecided, since the lowest states are too close to rank with confidence."]}, "run_times": {"this_property": ["HSE06 single point with band energies (18 atoms, 18 k-points, bands at 3 k-points, spin-polarised): 6.2 min on 16 vCPUs (Intel Xeon).", "HSE06 single point with band energies (18 atoms, 18 k-points, bands at 3 k-points, spin-polarised): 1.9 min on 32 vCPUs (Intel Xeon).", "PBEsol+U single point (18 atoms, 12 k-points, spin-polarised): 39 s on 4 vCPUs (Intel Xeon).", "PBEsol+U single point (18 atoms, 12 k-points, spin-polarised): 14 s on 16 vCPUs (Intel Xeon).", "PBEsol+U search for the lowest filling of the orbitals (18 atoms, 12 k-points, spin-polarised, light settings): 3.4 min on 4 vCPUs (Intel Xeon).", "Together these used 3.0 vCPU-hours."]}}